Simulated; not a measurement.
{"material": "amorphous Nb₀.₇Al₀.₃O₂.₂ on 4H-SiC", "family": "amorphous insulators on GaN and silicon carbide", "design": {"channel": "4H-SiC", "host": "Nb", "guest": "Al", "share": 0.3, "nitrogen": 0}, "what": "one periodic stack of amorphous Nb₀.₇Al₀.₃O₂.₂ and 4H-SiC(0001), with two interfaces", "formula": "Al9Nb21C120H24O78Si120", "method": "Quenched from the melt with the learned potential PET-MAD, and partly relaxed in r²SCAN with the channel's inner planes held. The barriers use this stack's line-up, HSE06 edges for the channel, and dielectric-dependent PBE0 edges for the vibrating glass. The channel is two mirrored halves, whose backs are capped with hydrogen and face each other across a gap.", "check_against_measurements": {"summary": "Barriers for holes were compared with 18 photoemission values from three groups, mostly of simple oxides on GaN. A change of insulator within one group's values was 0.63 eV off, against 1.03 eV for predicting no change, but among the metal oxides alone it was hardly better than predicting no change. Barriers for electrons failed the same check (1.6 eV off, no better than no change), and oxynitrides, the interface's own dipole and the other properties are unchecked.", "properties": {"barrier for holes": {"bar": "missed, with an error in a change of 0.63 eV, where 0.5 was allowed and predicting no change gives 1.03", "least_change_taken_as_resolved": "0.65 eV"}}, "failed": {"barrier for electrons": "an error in a change of 1.63 eV, against a bar of 0.50 and 1.60 for predicting no change"}}, "known_limit": "Against 12 measured cases on GaN and SiC, ten of this method's conduction edges were within about 0.8 eV, as often high as low. MgO's was about 3 eV too low, and that of an oxide of Al and Ti 1.5 eV too high. So a change in the barrier for electrons between insulators was no better than predicting none.", "caveats": ["By our own rule, a cell is partly crystallised if its cations' strongest Bragg peak is over half a perfect crystal's. Glassy ones have 0.15 to 0.4 of it, and some lie between.", "The hybrid's gaps of these glasses can miss those of real films by about 2 eV either way. Silica's is 9.9 eV against a measured 8.9 (Afanas'ev and Stesmans, 2000), and MgO's barriers on GaN are 2.3 eV for holes and 0.1 for electrons, against a measured 1.2 and 2.8 (Supardan and colleagues, 2019)."], "quench_ps": 13.8, "partly_crystallised": false, "strongest_bragg_peak_of_the_cations": 0.244, "barriers_ev": {"electrons": -0.507, "holes": 3.168}, "r2scan_gap_at_one_k_point_ev": 1.584, "largest_force_left_ev_angstrom": 0.054, "structure_from_learned_potential": {"lattice_angstrom": [[9.228, 5.328, 0.0], [-9.228, 5.328, 0.0], [0.0, 0.0, 45.854]], "sites_fractional": [["Si", 1.0, 0.5024, 0.5971], ["Si", 0.1654, 0.8373, 0.5978], ["Si", 0.997, 0.9999, 0.5971], ["Si", 0.1684, 0.3388, 0.5983], ["Si", 0.3349, 0.6691, 0.5975], ["Si", 0.3341, 0.1676, 0.5975], ["Si", 0.4943, 0.5018, 0.6008], ["Si", 0.6646, 0.8373, 0.5979], ["Si", 0.4985, 0.0019, 0.5972], ["Si", 0.6692, 0.3424, 0.5998], ["Si", 0.8361, 0.6688, 0.5965], ["Si", 0.8385, 0.1734, 0.5989], ["C", 0.1675, 0.6705, 0.5848], ["C", 0.3325, 0.001, 0.5834], ["C", 0.1658, 0.1687, 0.585], ["C", 0.3332, 0.5029, 0.5837], ["C", 0.4993, 0.8361, 0.5833], ["C", 0.5, 0.3373, 0.5853], ["C", 0.6657, 0.6682, 0.5858], ["C", 0.8325, 0.0032, 0.5844], ["C", 0.6678, 0.1713, 0.5859], ["C", 0.8345, 0.5027, 0.5831], ["C", 0.0003, 0.8361, 0.583], ["C", 0.0024, 0.3374, 0.5836], ["Si", 0.1669, 0.6673, 0.5431], ["Si", 0.3331, 1.0, 0.5426], ["Si", 0.1665, 0.1672, 0.5432], ["Si", 0.3334, 0.5004, 0.543], ["Si", 0.4998, 0.8337, 0.5426], ["Si", 0.5003, 0.3345, 0.5437], ["Si", 0.6658, 0.6664, 0.5436], ["Si", 0.833, 0.0006, 0.5431], ["Si", 0.667, 0.1679, 0.5437], ["Si", 0.8332, 0.5, 0.5426], ["Si", 0.0002, 0.8337, 0.5424], ["Si", 0.0004, 0.334, 0.5428], ["C", 0.1667, 0.5, 0.5291], ["C", 0.3333, 0.8333, 0.5291], ["C", 0.1667, 1.0, 0.5291], ["C", 0.3333, 0.3333, 0.5291], ["C", 0.5, 0.6667, 0.5291], ["C", 0.5, 0.1667, 0.5291], ["C", 0.6667, 0.5, 0.5291], ["C", 0.8333, 0.8333, 0.5291], ["C", 0.6667, 1.0, 0.5291], ["C", 0.8333, 0.3333, 0.5291], ["C", 0.0, 0.6667, 0.5291], ["C", 0.0, 0.1667, 0.5291], ["Si", 0.1667, 0.5, 0.4878], ["Si", 0.3333, 0.8333, 0.4878], ["Si", 0.1667, 1.0, 0.4878], ["Si", 0.3333, 0.3333, 0.4878], ["Si", 0.5, 0.6667, 0.4878], ["Si", 0.5, 0.1667, 0.4878], ["Si", 0.6667, 0.5, 0.4878], ["Si", 0.8333, 0.8333, 0.4878], ["Si", 0.6667, 1.0, 0.4878], ["Si", 0.8333, 0.3333, 0.4878], ["Si", 0.0, 0.6667, 0.4878], ["Si", 0.0, 0.1667, 0.4878], ["C", 0.1667, 0.6667, 0.4741], ["C", 0.3333, 0.0, 0.4741], ["C", 0.1667, 0.1667, 0.4741], ["C", 0.3333, 0.5, 0.4741], ["C", 0.5, 0.8333, 0.4741], ["C", 0.5, 0.3333, 0.4741], ["C", 0.6667, 0.6667, 0.4741], ["C", 0.8333, 0.0, 0.4741], ["C", 0.6667, 0.1667, 0.4741], ["C", 0.8333, 0.5, 0.4741], ["C", 0.0, 0.8333, 0.4741], ["C", 0.0, 0.3333, 0.4741], ["Si", 0.1667, 0.6667, 0.4329], ["Si", 0.3333, 0.0, 0.4329], ["Si", 0.1667, 0.1667, 0.4329], ["Si", 0.3333, 0.5, 0.4329], ["Si", 0.5, 0.8333, 0.4329], ["Si", 0.5, 0.3333, 0.4329], ["Si", 0.6667, 0.6667, 0.4329], ["Si", 0.8333, 0.0, 0.4329], ["Si", 0.6667, 0.1667, 0.4329], ["Si", 0.8333, 0.5, 0.4329], ["Si", 0.0, 0.8333, 0.4329], ["Si", 0.0, 0.3333, 0.4329], ["C", 1.0, 0.5, 0.4193], ["C", 0.1667, 0.8333, 0.4193], ["C", 0.0, 0.0, 0.4193], ["C", 0.1667, 0.3333, 0.4193], ["C", 0.3333, 0.6667, 0.4193], ["C", 0.3333, 0.1667, 0.4193], ["C", 0.5, 0.5, 0.4193], ["C", 0.6667, 0.8333, 0.4193], ["C", 0.5, 1.0, 0.4193], ["C", 0.6667, 0.3333, 0.4193], ["C", 0.8333, 0.6667, 0.4193], ["C", 0.8333, 0.1667, 0.4193], ["Si", 1.0, 0.5, 0.378], ["Si", 0.1667, 0.8333, 0.378], ["Si", 0.0, 0.0, 0.378], ["Si", 0.1667, 0.3333, 0.378], ["Si", 0.3333, 0.6667, 0.378], ["Si", 0.3333, 0.1667, 0.378], ["Si", 0.5, 0.5, 0.378], ["Si", 0.6667, 0.8333, 0.378], ["Si", 0.5, 1.0, 0.378], ["Si", 0.6667, 0.3333, 0.378], ["Si", 0.8333, 0.6667, 0.378], ["Si", 0.8333, 0.1667, 0.378], ["C", 0.1667, 0.6667, 0.3642], ["C", 0.3333, 0.0, 0.3642], ["C", 0.1667, 0.1667, 0.3642], ["C", 0.3333, 0.5, 0.3642], ["C", 0.5, 0.8333, 0.3642], ["C", 0.5, 0.3333, 0.3642], ["C", 0.6667, 0.6667, 0.3642], ["C", 0.8333, 0.0, 0.3642], ["C", 0.6667, 0.1667, 0.3642], ["C", 0.8333, 0.5, 0.3642], ["C", 0.0, 0.8333, 0.3642], ["C", 0.0, 0.3333, 0.3642], ["H", 0.1667, 0.6667, 0.3409], ["H", 0.3333, 0.0, 0.3409], ["H", 0.1667, 0.1667, 0.3409], ["H", 0.3333, 0.5, 0.3409], ["H", 0.5, 0.8333, 0.3409], ["H", 0.5, 0.3333, 0.3409], ["H", 0.6667, 0.6667, 0.3409], ["H", 0.8333, 0.0, 0.3409], ["H", 0.6667, 0.1667, 0.3409], ["H", 0.8333, 0.5, 0.3409], ["H", 0.0, 0.8333, 0.3409], ["H", 0.0, 0.3333, 0.3409], ["Si", 0.9977, 0.4992, 0.0016], ["Si", 0.1682, 0.833, 0.9997], ["Si", 0.0007, 0.0011, 1.0], ["Si", 0.1627, 0.3366, 0.9987], ["Si", 0.3351, 0.6717, 0.9988], ["Si", 0.3292, 0.1624, 0.9983], ["Si", 0.4992, 0.4978, 0.9985], ["Si", 0.6716, 0.835, 0.9996], ["Si", 0.5047, 0.0037, 0.0004], ["Si", 0.6651, 0.3314, 0.0005], ["Si", 0.8287, 0.6646, 0.9987], ["Si", 0.8338, 0.1696, 0.0008], ["C", 0.1667, 0.6675, 0.0138], ["C", 0.3339, 0.9989, 0.0135], ["C", 0.1658, 0.1692, 0.0128], ["C", 0.3334, 0.5019, 0.012], ["C", 0.5042, 0.8356, 0.013], ["C", 0.4967, 0.3299, 0.0131], ["C", 0.6655, 0.6662, 0.0135], ["C", 0.8354, 0.0022, 0.0136], ["C", 0.6681, 0.1688, 0.0149], ["C", 0.8304, 0.5009, 0.0136], ["C", 0.9987, 0.8316, 0.0127], ["C", 0.9991, 0.3339, 0.0149], ["Si", 0.167, 0.6671, 0.0548], ["Si", 0.3335, 0.9999, 0.0546], ["Si", 0.1666, 0.1675, 0.0543], ["Si", 0.3334, 0.5003, 0.0539], ["Si", 0.5008, 0.8335, 0.0544], ["Si", 0.499, 0.3323, 0.0543], ["Si", 0.6664, 0.6664, 0.0545], ["Si", 0.8338, 0.0004, 0.0548], ["Si", 0.6669, 0.1673, 0.0553], ["Si", 0.8325, 0.5004, 0.0548], ["Si", 0.9995, 0.8326, 0.0544], ["Si", 0.0001, 0.3332, 0.0552], ["C", 0.1667, 0.5, 0.0685], ["C", 0.3333, 0.8333, 0.0685], ["C", 0.1667, 1.0, 0.0685], ["C", 0.3333, 0.3333, 0.0685], ["C", 0.5, 0.6667, 0.0685], ["C", 0.5, 0.1667, 0.0685], ["C", 0.6667, 0.5, 0.0685], ["C", 0.8333, 0.8333, 0.0685], ["C", 0.6667, 1.0, 0.0685], ["C", 0.8333, 0.3333, 0.0685], ["C", 0.0, 0.6667, 0.0685], ["C", 0.0, 0.1667, 0.0685], ["Si", 0.1667, 0.5, 0.1098], ["Si", 0.3333, 0.8333, 0.1098], ["Si", 0.1667, 1.0, 0.1098], ["Si", 0.3333, 0.3333, 0.1098], ["Si", 0.5, 0.6667, 0.1098], ["Si", 0.5, 0.1667, 0.1098], ["Si", 0.6667, 0.5, 0.1098], ["Si", 0.8333, 0.8333, 0.1098], ["Si", 0.6667, 1.0, 0.1098], ["Si", 0.8333, 0.3333, 0.1098], ["Si", 0.0, 0.6667, 0.1098], ["Si", 0.0, 0.1667, 0.1098], ["C", 0.1667, 0.6667, 0.1236], ["C", 0.3333, 0.0, 0.1236], ["C", 0.1667, 0.1667, 0.1236], ["C", 0.3333, 0.5, 0.1236], ["C", 0.5, 0.8333, 0.1236], ["C", 0.5, 0.3333, 0.1236], ["C", 0.6667, 0.6667, 0.1236], ["C", 0.8333, 0.0, 0.1236], ["C", 0.6667, 0.1667, 0.1236], ["C", 0.8333, 0.5, 0.1236], ["C", 0.0, 0.8333, 0.1236], ["C", 0.0, 0.3333, 0.1236], ["Si", 0.1667, 0.6667, 0.1647], ["Si", 0.3333, 0.0, 0.1647], ["Si", 0.1667, 0.1667, 0.1647], ["Si", 0.3333, 0.5, 0.1647], ["Si", 0.5, 0.8333, 0.1647], ["Si", 0.5, 0.3333, 0.1647], ["Si", 0.6667, 0.6667, 0.1647], ["Si", 0.8333, 0.0, 0.1647], ["Si", 0.6667, 0.1667, 0.1647], ["Si", 0.8333, 0.5, 0.1647], ["Si", 0.0, 0.8333, 0.1647], ["Si", 0.0, 0.3333, 0.1647], ["C", 1.0, 0.5, 0.1783], ["C", 0.1667, 0.8333, 0.1783], ["C", 0.0, 0.0, 0.1783], ["C", 0.1667, 0.3333, 0.1783], ["C", 0.3333, 0.6667, 0.1783], ["C", 0.3333, 0.1667, 0.1783], ["C", 0.5, 0.5, 0.1783], ["C", 0.6667, 0.8333, 0.1783], ["C", 0.5, 1.0, 0.1783], ["C", 0.6667, 0.3333, 0.1783], ["C", 0.8333, 0.6667, 0.1783], ["C", 0.8333, 0.1667, 0.1783], ["Si", 1.0, 0.5, 0.2196], ["Si", 0.1667, 0.8333, 0.2196], ["Si", 0.0, 0.0, 0.2196], ["Si", 0.1667, 0.3333, 0.2196], ["Si", 0.3333, 0.6667, 0.2196], ["Si", 0.3333, 0.1667, 0.2196], ["Si", 0.5, 0.5, 0.2196], ["Si", 0.6667, 0.8333, 0.2196], ["Si", 0.5, 1.0, 0.2196], ["Si", 0.6667, 0.3333, 0.2196], ["Si", 0.8333, 0.6667, 0.2196], ["Si", 0.8333, 0.1667, 0.2196], ["C", 0.1667, 0.6667, 0.2334], ["C", 0.3333, 0.0, 0.2334], ["C", 0.1667, 0.1667, 0.2334], ["C", 0.3333, 0.5, 0.2334], ["C", 0.5, 0.8333, 0.2334], ["C", 0.5, 0.3333, 0.2334], ["C", 0.6667, 0.6667, 0.2334], ["C", 0.8333, 0.0, 0.2334], ["C", 0.6667, 0.1667, 0.2334], ["C", 0.8333, 0.5, 0.2334], ["C", 0.0, 0.8333, 0.2334], ["C", 0.0, 0.3333, 0.2334], ["H", 0.1667, 0.6667, 0.2567], ["H", 0.3333, 0.0, 0.2567], ["H", 0.1667, 0.1667, 0.2567], ["H", 0.3333, 0.5, 0.2567], ["H", 0.5, 0.8333, 0.2567], ["H", 0.5, 0.3333, 0.2567], ["H", 0.6667, 0.6667, 0.2567], ["H", 0.8333, 0.0, 0.2567], ["H", 0.6667, 0.1667, 0.2567], ["H", 0.8333, 0.5, 0.2567], ["H", 0.0, 0.8333, 0.2567], ["H", 0.0, 0.3333, 0.2567], ["O", 0.6574, 0.4621, 0.9094], ["Nb", 0.9886, 0.8449, 0.6604], ["O", 0.9028, 0.1435, 0.7989], ["Nb", 0.0359, 0.398, 0.935], ["O", 0.1735, 0.4642, 0.6797], ["O", 0.5794, 0.2079, 0.8611], ["O", 0.3694, 0.8756, 0.68], ["Nb", 0.5764, 0.0631, 0.7539], ["O", 0.5013, 0.1716, 0.7404], ["O", 0.2177, 0.1285, 0.8564], ["O", 0.6433, 0.7228, 0.728], ["O", 0.4856, 0.8715, 0.7411], ["O", 0.3475, 0.675, 0.6335], ["O", 0.9661, 0.9268, 0.8655], ["Nb", 0.3401, 0.0211, 0.662], ["O", 0.758, 0.1275, 0.7357], ["O", 0.8128, 0.3415, 0.8222], ["O", 0.3178, 0.8802, 0.9128], ["Nb", 0.7196, 0.926, 0.8791], ["O", 0.5946, 0.0912, 0.7944], ["O", 0.1413, 0.3463, 0.9636], ["O", 0.4104, 0.4823, 0.8091], ["O", 0.5247, 0.1656, 0.9138], ["Al", 0.5966, 0.3745, 0.8773], ["O", 0.8447, 0.3105, 0.9182], ["O", 0.475, 0.2514, 0.8139], ["Al", 0.2424, 0.7443, 0.9396], ["O", 0.8072, 0.6538, 0.9619], ["O", 0.1284, 0.4308, 0.7952], ["O", 0.5145, 0.4913, 0.9636], ["O", 0.8599, 0.6707, 0.6323], ["O", 0.4558, 0.171, 0.6865], ["O", 0.9052, 0.9846, 0.7425], ["O", 0.721, 0.5089, 0.8497], ["O", 0.0435, 0.485, 0.8498], ["O", 0.4092, 0.3606, 0.7498], ["O", 0.1415, 0.5799, 0.9196], ["O", 0.3345, 0.6951, 0.9641], ["Al", 0.8991, 0.7397, 0.7858], ["O", 0.157, 0.9607, 0.6819], ["O", 0.5309, 0.0277, 0.9653], ["O", 0.8715, 0.3915, 0.6798], ["O", 0.0985, 0.3008, 0.9051], ["Al", 0.6535, 0.479, 0.946], ["O", 0.1274, 0.2882, 0.8462], ["O", 0.6526, 0.9468, 0.6873], ["O", 0.7199, 0.6504, 0.7997], ["O", 0.3415, 0.5777, 0.7467], ["Nb", 0.1098, 0.9002, 0.8806], ["Nb", 0.3265, 0.2709, 0.8292], ["O", 0.9792, 0.6609, 0.8071], ["Nb", 0.8231, 0.03, 0.7089], ["Nb", 0.7867, 0.6841, 0.7156], ["O", 0.3352, 0.1486, 0.6327], ["Nb", 0.9227, 0.559, 0.841], ["O", 0.6928, 0.7626, 0.9054], ["O", 0.1734, 0.0787, 0.9077], ["O", 0.6465, 0.8446, 0.6332], ["O", 0.4643, 0.4117, 0.8591], ["Nb", 0.0089, 0.0911, 0.7756], ["O", 0.9946, 0.925, 0.7922], ["O", 0.1158, 0.2665, 0.7491], ["Al", 0.8427, 0.5046, 0.654], ["O", 0.984, 0.9745, 0.633], ["O", 0.891, 0.7024, 0.7483], ["O", 0.8281, 0.1785, 0.9653], ["O", 0.4792, 0.9862, 0.6333], ["O", 0.8632, 0.8662, 0.6902], ["O", 0.294, 0.9468, 0.8615], ["O", 0.1735, 0.839, 0.9631], ["O", 0.9928, 0.4933, 0.9665], ["O", 0.6594, 0.4785, 0.711], ["Al", 0.4719, 0.7138, 0.7242], ["O", 0.4457, 0.664, 0.6858], ["O", 0.3046, 0.1361, 0.9636], ["O", 0.866, 0.103, 0.8628], ["O", 0.0075, 0.8343, 0.9205], ["O", 0.6372, 0.0028, 0.9105], ["Nb", 0.2793, 0.4113, 0.7674], ["O", 0.5549, 0.9302, 0.8619], ["Nb", 0.4727, 0.3212, 0.7134], ["Nb", 0.8313, 0.8396, 0.9345], ["O", 0.8979, 0.6542, 0.6825], ["O", 0.3716, 0.3732, 0.6893], ["O", 0.866, 0.1937, 0.6337], ["O", 0.6885, 0.3741, 0.6345], ["O", 0.9637, 0.1765, 0.6887], ["Nb", 0.0614, 0.1505, 0.8812], ["O", 0.1737, 0.3537, 0.6339], ["O", 0.1583, 0.8497, 0.6339], ["O", 0.0038, 0.9864, 0.9639], ["O", 0.4709, 0.5017, 0.6356], ["O", 0.6447, 0.7556, 0.8494], ["Nb", 0.9973, 0.3432, 0.6632], ["O", 0.2057, 0.2124, 0.7948], ["O", 0.8903, 0.0146, 0.9112], ["O", 0.0095, 0.6986, 0.8705], ["Al", 0.3302, 0.4747, 0.6612], ["Nb", 0.4605, 0.0085, 0.885], ["Nb", 0.002, 0.3265, 0.8232], ["O", 0.6683, 0.3341, 0.9641], ["Nb", 0.5948, 0.5861, 0.8309], ["O", 0.9916, 0.5003, 0.633], ["Nb", 0.495, 0.8241, 0.66], ["Al", 0.1589, 0.9972, 0.944], ["O", 0.7052, 0.8439, 0.9641], ["Nb", 0.6715, 0.1592, 0.937], ["Al", 0.6196, 0.2162, 0.8223]]}, "structure_after_r2scan": {"lattice_angstrom": [[9.228, 5.328, 0.0], [-9.228, 5.328, 0.0], [0.0, 0.0, 45.854]], "sites_fractional": [["Si", 0.9997, 0.4994, 0.5969], ["Si", 0.1648, 0.8341, 0.5973], ["Si", 0.9957, 0.9965, 0.5971], ["Si", 0.1676, 0.3358, 0.5981], ["Si", 0.3338, 0.6666, 0.5969], ["Si", 0.3338, 0.1648, 0.5975], ["Si", 0.4935, 0.4985, 0.6007], ["Si", 0.6636, 0.8347, 0.5977], ["Si", 0.4982, 0.9991, 0.597], ["Si", 0.6687, 0.3395, 0.5996], ["Si", 0.8354, 0.6659, 0.5963], ["Si", 0.838, 0.1703, 0.5986], ["C", 0.1666, 0.6678, 0.5846], ["C", 0.3323, 0.9987, 0.5834], ["C", 0.1652, 0.1657, 0.5853], ["C", 0.3326, 0.5004, 0.5838], ["C", 0.4988, 0.8338, 0.5831], ["C", 0.4994, 0.3348, 0.5854], ["C", 0.6651, 0.6657, 0.586], ["C", 0.8319, 0.0004, 0.5844], ["C", 0.6673, 0.1688, 0.586], ["C", 0.8342, 0.5002, 0.5831], ["C", 0.9997, 0.8337, 0.583], ["C", 0.0019, 0.3348, 0.5835], ["Si", 0.1667, 0.6668, 0.5429], ["Si", 0.3331, 0.9995, 0.5425], ["Si", 0.1663, 0.1666, 0.5432], ["Si", 0.3333, 0.4999, 0.5429], ["Si", 0.4997, 0.8333, 0.5425], ["Si", 0.5001, 0.334, 0.5436], ["Si", 0.6657, 0.6659, 0.5436], ["Si", 0.8329, 0.0001, 0.543], ["Si", 0.6669, 0.1673, 0.5436], ["Si", 0.8332, 0.4995, 0.5425], ["Si", 0.0001, 0.8334, 0.5423], ["Si", 0.0004, 0.3337, 0.5428], ["C", 0.1667, 0.5, 0.5291], ["C", 0.3333, 0.8333, 0.5291], ["C", 0.1667, 1.0, 0.5291], ["C", 0.3333, 0.3333, 0.5291], ["C", 0.5, 0.6667, 0.5291], ["C", 0.5, 0.1667, 0.5291], ["C", 0.6667, 0.5, 0.5291], ["C", 0.8333, 0.8333, 0.5291], ["C", 0.6667, 1.0, 0.5291], ["C", 0.8333, 0.3333, 0.5291], ["C", 0.0, 0.6667, 0.5291], ["C", 0.0, 0.1667, 0.5291], ["Si", 0.1667, 0.5, 0.4878], ["Si", 0.3333, 0.8333, 0.4878], ["Si", 0.1667, 1.0, 0.4878], ["Si", 0.3333, 0.3333, 0.4878], ["Si", 0.5, 0.6667, 0.4878], ["Si", 0.5, 0.1667, 0.4878], ["Si", 0.6667, 0.5, 0.4878], ["Si", 0.8333, 0.8333, 0.4878], ["Si", 0.6667, 1.0, 0.4878], ["Si", 0.8333, 0.3333, 0.4878], ["Si", 0.0, 0.6667, 0.4878], ["Si", 0.0, 0.1667, 0.4878], ["C", 0.1667, 0.6667, 0.4741], ["C", 0.3333, 0.0, 0.4741], ["C", 0.1667, 0.1667, 0.4741], ["C", 0.3333, 0.5, 0.4741], ["C", 0.5, 0.8333, 0.4741], ["C", 0.5, 0.3333, 0.4741], ["C", 0.6667, 0.6667, 0.4741], ["C", 0.8333, 0.0, 0.4741], ["C", 0.6667, 0.1667, 0.4741], ["C", 0.8333, 0.5, 0.4741], ["C", 0.0, 0.8333, 0.4741], ["C", 0.0, 0.3333, 0.4741], ["Si", 0.1667, 0.6667, 0.4329], ["Si", 0.3333, 0.0, 0.4329], ["Si", 0.1667, 0.1667, 0.4329], ["Si", 0.3333, 0.5, 0.4329], ["Si", 0.5, 0.8333, 0.4329], ["Si", 0.5, 0.3333, 0.4329], ["Si", 0.6667, 0.6667, 0.4329], ["Si", 0.8333, 0.0, 0.4329], ["Si", 0.6667, 0.1667, 0.4329], ["Si", 0.8333, 0.5, 0.4329], ["Si", 0.0, 0.8333, 0.4329], ["Si", 0.0, 0.3333, 0.4329], ["C", 1.0, 0.5, 0.4193], ["C", 0.1667, 0.8333, 0.4193], ["C", 0.0, 0.0, 0.4193], ["C", 0.1667, 0.3333, 0.4193], ["C", 0.3333, 0.6667, 0.4193], ["C", 0.3333, 0.1667, 0.4193], ["C", 0.5, 0.5, 0.4193], ["C", 0.6667, 0.8333, 0.4193], ["C", 0.5, 1.0, 0.4193], ["C", 0.6667, 0.3333, 0.4193], ["C", 0.8333, 0.6667, 0.4193], ["C", 0.8333, 0.1667, 0.4193], ["Si", 1.0, 0.5, 0.378], ["Si", 0.1667, 0.8333, 0.378], ["Si", 0.0, 0.0, 0.378], ["Si", 0.1667, 0.3333, 0.378], ["Si", 0.3333, 0.6667, 0.378], ["Si", 0.3333, 0.1667, 0.378], ["Si", 0.5, 0.5, 0.378], ["Si", 0.6667, 0.8333, 0.378], ["Si", 0.5, 1.0, 0.378], ["Si", 0.6667, 0.3333, 0.378], ["Si", 0.8333, 0.6667, 0.378], ["Si", 0.8333, 0.1667, 0.378], ["C", 0.1667, 0.6667, 0.3642], ["C", 0.3333, 0.0, 0.3642], ["C", 0.1667, 0.1667, 0.3642], ["C", 0.3333, 0.5, 0.3642], ["C", 0.5, 0.8333, 0.3642], ["C", 0.5, 0.3333, 0.3642], ["C", 0.6667, 0.6667, 0.3642], ["C", 0.8333, 0.0, 0.3642], ["C", 0.6667, 0.1667, 0.3642], ["C", 0.8333, 0.5, 0.3642], ["C", 0.0, 0.8333, 0.3642], ["C", 0.0, 0.3333, 0.3642], ["H", 0.1667, 0.6667, 0.3409], ["H", 0.3333, 0.0, 0.3409], ["H", 0.1667, 0.1667, 0.3409], ["H", 0.3333, 0.5, 0.3409], ["H", 0.5, 0.8333, 0.3409], ["H", 0.5, 0.3333, 0.3409], ["H", 0.6667, 0.6667, 0.3409], ["H", 0.8333, 0.0, 0.3409], ["H", 0.6667, 0.1667, 0.3409], ["H", 0.8333, 0.5, 0.3409], ["H", 0.0, 0.8333, 0.3409], ["H", 0.0, 0.3333, 0.3409], ["Si", 0.9978, 0.4977, 0.0016], ["Si", 0.1683, 0.8309, 0.0003], ["Si", 0.0013, 0.9994, 0.0002], ["Si", 0.1629, 0.3351, 0.9988], ["Si", 0.3353, 0.6702, 0.9988], ["Si", 0.3294, 0.1611, 0.9985], ["Si", 0.4995, 0.4963, 0.9986], ["Si", 0.6718, 0.8331, 0.0], ["Si", 0.504, 0.0021, 0.0004], ["Si", 0.6646, 0.3294, 0.0006], ["Si", 0.8291, 0.6626, 0.9995], ["Si", 0.8331, 0.1676, 0.0008], ["C", 0.1666, 0.6653, 0.0138], ["C", 0.3341, 0.9978, 0.0136], ["C", 0.166, 0.168, 0.0126], ["C", 0.3337, 0.5006, 0.0118], ["C", 0.5042, 0.8344, 0.0128], ["C", 0.4968, 0.3286, 0.013], ["C", 0.6654, 0.6645, 0.0136], ["C", 0.8359, 0.0012, 0.0134], ["C", 0.6677, 0.167, 0.0146], ["C", 0.8307, 0.4988, 0.0136], ["C", 0.999, 0.8303, 0.0128], ["C", 0.9987, 0.3324, 0.0146], ["Si", 0.1669, 0.6666, 0.0549], ["Si", 0.3338, 0.9997, 0.0547], ["Si", 0.1666, 0.1673, 0.0543], ["Si", 0.3334, 0.5, 0.054], ["Si", 0.5009, 0.8333, 0.0545], ["Si", 0.4988, 0.3319, 0.0544], ["Si", 0.6662, 0.6661, 0.0547], ["Si", 0.834, 0.0005, 0.0549], ["Si", 0.6667, 0.167, 0.0553], ["Si", 0.8325, 0.4999, 0.055], ["Si", 0.9995, 0.8323, 0.0546], ["Si", 0.9999, 0.3329, 0.0552], ["C", 0.1667, 0.5, 0.0685], ["C", 0.3333, 0.8333, 0.0685], ["C", 0.1667, 1.0, 0.0685], ["C", 0.3333, 0.3333, 0.0685], ["C", 0.5, 0.6667, 0.0685], ["C", 0.5, 0.1667, 0.0685], ["C", 0.6667, 0.5, 0.0685], ["C", 0.8333, 0.8333, 0.0685], ["C", 0.6667, 1.0, 0.0685], ["C", 0.8333, 0.3333, 0.0685], ["C", 0.0, 0.6667, 0.0685], ["C", 0.0, 0.1667, 0.0685], ["Si", 0.1667, 0.5, 0.1098], ["Si", 0.3333, 0.8333, 0.1098], ["Si", 0.1667, 1.0, 0.1098], ["Si", 0.3333, 0.3333, 0.1098], ["Si", 0.5, 0.6667, 0.1098], ["Si", 0.5, 0.1667, 0.1098], ["Si", 0.6667, 0.5, 0.1098], ["Si", 0.8333, 0.8333, 0.1098], ["Si", 0.6667, 1.0, 0.1098], ["Si", 0.8333, 0.3333, 0.1098], ["Si", 0.0, 0.6667, 0.1098], ["Si", 0.0, 0.1667, 0.1098], ["C", 0.1667, 0.6667, 0.1236], ["C", 0.3333, 0.0, 0.1236], ["C", 0.1667, 0.1667, 0.1236], ["C", 0.3333, 0.5, 0.1236], ["C", 0.5, 0.8333, 0.1236], ["C", 0.5, 0.3333, 0.1236], ["C", 0.6667, 0.6667, 0.1236], ["C", 0.8333, 0.0, 0.1236], ["C", 0.6667, 0.1667, 0.1236], ["C", 0.8333, 0.5, 0.1236], ["C", 0.0, 0.8333, 0.1236], ["C", 0.0, 0.3333, 0.1236], ["Si", 0.1667, 0.6667, 0.1647], ["Si", 0.3333, 0.0, 0.1647], ["Si", 0.1667, 0.1667, 0.1647], ["Si", 0.3333, 0.5, 0.1647], ["Si", 0.5, 0.8333, 0.1647], ["Si", 0.5, 0.3333, 0.1647], ["Si", 0.6667, 0.6667, 0.1647], ["Si", 0.8333, 0.0, 0.1647], ["Si", 0.6667, 0.1667, 0.1647], ["Si", 0.8333, 0.5, 0.1647], ["Si", 0.0, 0.8333, 0.1647], ["Si", 0.0, 0.3333, 0.1647], ["C", 1.0, 0.5, 0.1783], ["C", 0.1667, 0.8333, 0.1783], ["C", 0.0, 0.0, 0.1783], ["C", 0.1667, 0.3333, 0.1783], ["C", 0.3333, 0.6667, 0.1783], ["C", 0.3333, 0.1667, 0.1783], ["C", 0.5, 0.5, 0.1783], ["C", 0.6667, 0.8333, 0.1783], ["C", 0.5, 1.0, 0.1783], ["C", 0.6667, 0.3333, 0.1783], ["C", 0.8333, 0.6667, 0.1783], ["C", 0.8333, 0.1667, 0.1783], ["Si", 1.0, 0.5, 0.2196], ["Si", 0.1667, 0.8333, 0.2196], ["Si", 0.0, 0.0, 0.2196], ["Si", 0.1667, 0.3333, 0.2196], ["Si", 0.3333, 0.6667, 0.2196], ["Si", 0.3333, 0.1667, 0.2196], ["Si", 0.5, 0.5, 0.2196], ["Si", 0.6667, 0.8333, 0.2196], ["Si", 0.5, 1.0, 0.2196], ["Si", 0.6667, 0.3333, 0.2196], ["Si", 0.8333, 0.6667, 0.2196], ["Si", 0.8333, 0.1667, 0.2196], ["C", 0.1667, 0.6667, 0.2334], ["C", 0.3333, 0.0, 0.2334], ["C", 0.1667, 0.1667, 0.2334], ["C", 0.3333, 0.5, 0.2334], ["C", 0.5, 0.8333, 0.2334], ["C", 0.5, 0.3333, 0.2334], ["C", 0.6667, 0.6667, 0.2334], ["C", 0.8333, 0.0, 0.2334], ["C", 0.6667, 0.1667, 0.2334], ["C", 0.8333, 0.5, 0.2334], ["C", 0.0, 0.8333, 0.2334], ["C", 0.0, 0.3333, 0.2334], ["H", 0.1667, 0.6667, 0.2567], ["H", 0.3333, 0.0, 0.2567], ["H", 0.1667, 0.1667, 0.2567], ["H", 0.3333, 0.5, 0.2567], ["H", 0.5, 0.8333, 0.2567], ["H", 0.5, 0.3333, 0.2567], ["H", 0.6667, 0.6667, 0.2567], ["H", 0.8333, 0.0, 0.2567], ["H", 0.6667, 0.1667, 0.2567], ["H", 0.8333, 0.5, 0.2567], ["H", 0.0, 0.8333, 0.2567], ["H", 0.0, 0.3333, 0.2567], ["O", 0.6626, 0.4589, 0.9099], ["Nb", 0.9887, 0.8368, 0.6599], ["O", 0.9053, 0.1127, 0.8001], ["Nb", 0.0371, 0.3962, 0.9354], ["O", 0.1725, 0.449, 0.6806], ["O", 0.5824, 0.1751, 0.8595], ["O", 0.3698, 0.8679, 0.68], ["Nb", 0.5718, 0.0377, 0.7532], ["O", 0.5006, 0.1496, 0.7397], ["O", 0.2131, 0.0965, 0.8571], ["O", 0.6394, 0.6996, 0.7277], ["O", 0.4793, 0.8459, 0.7407], ["O", 0.3448, 0.6731, 0.6331], ["O", 0.9635, 0.9086, 0.8678], ["Nb", 0.3389, 0.0126, 0.6613], ["O", 0.7556, 0.1068, 0.7364], ["O", 0.8135, 0.313, 0.8211], ["O", 0.3137, 0.8824, 0.9136], ["Nb", 0.7213, 0.9075, 0.8801], ["O", 0.5911, 0.0626, 0.7937], ["O", 0.1407, 0.3436, 0.9635], ["O", 0.4102, 0.4509, 0.8119], ["O", 0.533, 0.1722, 0.9099], ["Al", 0.5928, 0.3328, 0.8824], ["O", 0.8454, 0.3064, 0.9181], ["O", 0.4754, 0.2241, 0.8137], ["Al", 0.2427, 0.7422, 0.94], ["O", 0.8092, 0.6502, 0.9624], ["O", 0.1246, 0.4014, 0.797], ["O", 0.5163, 0.4901, 0.9637], ["O", 0.8608, 0.6659, 0.6322], ["O", 0.4594, 0.162, 0.6857], ["O", 0.9035, 0.9649, 0.743], ["O", 0.7222, 0.4732, 0.8523], ["O", 0.0329, 0.4494, 0.8525], ["O", 0.4098, 0.3361, 0.7508], ["O", 0.1456, 0.577, 0.9196], ["O", 0.3352, 0.693, 0.964], ["Al", 0.896, 0.7049, 0.7871], ["O", 0.1578, 0.9539, 0.6817], ["O", 0.5296, 0.0259, 0.9648], ["O", 0.8715, 0.382, 0.6795], ["O", 0.0926, 0.287, 0.9056], ["Al", 0.6535, 0.4753, 0.9463], ["O", 0.1285, 0.2627, 0.8473], ["O", 0.6527, 0.9303, 0.6877], ["O", 0.7203, 0.6165, 0.803], ["O", 0.3427, 0.5505, 0.7477], ["Nb", 0.1136, 0.8869, 0.8811], ["Nb", 0.3284, 0.2413, 0.8302], ["O", 0.9766, 0.6236, 0.8075], ["Nb", 0.8228, 0.0136, 0.7088], ["Nb", 0.788, 0.6684, 0.7159], ["O", 0.334, 0.1429, 0.6329], ["Nb", 0.9225, 0.5328, 0.8427], ["O", 0.6934, 0.7518, 0.9075], ["O", 0.1759, 0.0718, 0.9083], ["O", 0.6438, 0.8396, 0.6331], ["O", 0.4649, 0.3728, 0.8613], ["Nb", 0.0102, 0.0597, 0.7766], ["O", 0.993, 0.8915, 0.7924], ["O", 0.1174, 0.2415, 0.7507], ["Al", 0.8437, 0.4961, 0.6538], ["O", 0.9804, 0.966, 0.6332], ["O", 0.8847, 0.6759, 0.7492], ["O", 0.8256, 0.1744, 0.9649], ["O", 0.4784, 0.9809, 0.6332], ["O", 0.8637, 0.8523, 0.6908], ["O", 0.2982, 0.9241, 0.8606], ["O", 0.1735, 0.8345, 0.9636], ["O", 0.9918, 0.4901, 0.9662], ["O", 0.662, 0.4626, 0.7105], ["Al", 0.4668, 0.6887, 0.7243], ["O", 0.4414, 0.6492, 0.6855], ["O", 0.3058, 0.1334, 0.9637], ["O", 0.8617, 0.0821, 0.8624], ["O", 0.012, 0.8262, 0.9209], ["O", 0.6403, 0.9989, 0.9109], ["Nb", 0.28, 0.3847, 0.7689], ["O", 0.5473, 0.8937, 0.8638], ["Nb", 0.4752, 0.3055, 0.7135], ["Nb", 0.8344, 0.8305, 0.9364], ["O", 0.8995, 0.644, 0.6822], ["O", 0.3747, 0.3615, 0.6902], ["O", 0.8665, 0.1872, 0.6335], ["O", 0.688, 0.3696, 0.6344], ["O", 0.9588, 0.1626, 0.6885], ["Nb", 0.0624, 0.1362, 0.883], ["O", 0.172, 0.3475, 0.6339], ["O", 0.1577, 0.8435, 0.6338], ["O", 0.0054, 0.9817, 0.9638], ["O", 0.469, 0.496, 0.6357], ["O", 0.6472, 0.7239, 0.8518], ["Nb", 0.9966, 0.3329, 0.6629], ["O", 0.2068, 0.1832, 0.7957], ["O", 0.8889, 0.0037, 0.9118], ["O", 0.0162, 0.6879, 0.8691], ["Al", 0.3296, 0.4608, 0.662], ["Nb", 0.4628, 0.9904, 0.8837], ["Nb", 0.9956, 0.2945, 0.8243], ["O", 0.6672, 0.3297, 0.964], ["Nb", 0.5959, 0.5528, 0.8343], ["O", 0.9924, 0.4947, 0.6331], ["Nb", 0.4903, 0.8117, 0.6597], ["Al", 0.1625, 0.9906, 0.9445], ["O", 0.7072, 0.84, 0.9645], ["Nb", 0.6714, 0.1549, 0.937], ["Al", 0.6217, 0.1905, 0.8211]]}, "definitions": "The barrier for holes is the channel's valence edge less the insulator's, and that for electrons is the insulator's conduction edge less the channel's. By our own rule, the glass's valence edge passes over one filled level for every 20 anions, which in oxides usually puts it 0.2 to 0.7 eV under the highest, and with nitrogen can put it further. Its conduction edge passes over up to as many empty levels that are spread over fewer than ten atoms.", "run_times": ["r²SCAN and HSE06 on the channel's crystal (8 atoms): 8 s on 16 vCPUs (Intel Xeon).", "melt, quench and vibrations of the glass with PET-MAD, 6 runs (96 atoms): 1,932 to 2,363 s each on 4 vCPUs (AMD EPYC).", "r²SCAN relaxation of the glass in the DFT code, 6 runs (96 atoms): 235 to 810 s each on 16 vCPUs (AMD EPYC, Intel Xeon).", "levels of the glass in the DFT code, once with HSE06 and twice with dielectric-dependent PBE0, 6 runs (96 atoms): 204 to 432 s each on 16 vCPUs (AMD EPYC, Intel Xeon).", "melt and quench of the insulator on the channel with PET-MAD, 10 runs (276 atoms): 1,043 to 2,283 s each on 16 vCPUs (AMD EPYC).", "r²SCAN relaxation of the stack in the DFT code, 10 runs (372 atoms): 255 to 457 s each on 16 vCPUs (AMD EPYC, Intel Xeon)."]}